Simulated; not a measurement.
{"formula": "Ba2CuGa3Al4", "space_group": "P-4m2", "property": "electric field gradients and quadrupole couplings", "method": {"name": "r²SCAN", "program": "dft", "known_error": "In our tests on 74 crystals, 83 quadrupole couplings of various elements lay typically 10% from the measured ones, and within 25% four times in five, though small ones can be far off."}, "notes": ["The gradients are for atoms at rest. Vzz is the tensor's principal value of largest size. A coupling is the size of eQVzz/h, for the isotope's tabulated quadrupole moment Q (Stone, IAEA, INDC(NDS)-0833, 2021). A site's number counts its element's sites in the structure's order."], "structure": {"cell": {"a": 4.468, "c": 11.08}, "sites": [["Ba", "2g", 0, 0.5, 0.2457], ["Cu", "1a", 0, 0, 0], ["Ga", "1b", 0.5, 0.5, 0], ["Ga", "2g", 0, 0.5, 0.6357], ["Al", "1c", 0.5, 0.5, 0.5], ["Al", "1d", 0, 0, 0.5], ["Al", "2g", 0, 0.5, 0.8824]], "relaxed_in": "r²SCAN", "starting_structure": "a calculated one from the Alexandria database"}, "values": {"sites": {"Ba": {"Vzz_1e21_V_per_m2": -3.74, "asymmetry": 0.69, "isotope": "137Ba", "quadrupole_coupling_size_MHz": 21.3, "highest_NQR_line_MHz": 11.5}, "Cu": {"Vzz_1e21_V_per_m2": -2.28, "asymmetry": 0.0, "Vzz_axis": "along c", "isotope": "63Cu", "quadrupole_coupling_size_MHz": 12.1, "highest_NQR_line_MHz": 6.05}, "Ga1": {"Vzz_1e21_V_per_m2": -5.83, "asymmetry": 0.0, "isotope": "69Ga", "quadrupole_coupling_size_MHz": 24.1, "highest_NQR_line_MHz": 12.1}, "Ga2": {"Vzz_1e21_V_per_m2": -0.24, "asymmetry": 0.14, "isotope": "69Ga", "quadrupole_coupling_size_MHz": 1.0, "highest_NQR_line_MHz": 0.502}, "Al1": {"Vzz_1e21_V_per_m2": -1.58, "asymmetry": 0.0, "isotope": "27Al", "quadrupole_coupling_size_MHz": 5.6, "highest_NQR_line_MHz": 1.68}, "Al2": {"Vzz_1e21_V_per_m2": -1.64, "asymmetry": 0.0, "isotope": "27Al", "quadrupole_coupling_size_MHz": 5.82, "highest_NQR_line_MHz": 1.75}, "Al3": {"Vzz_1e21_V_per_m2": 0.92, "asymmetry": 0.02, "isotope": "27Al", "quadrupole_coupling_size_MHz": 3.24, "highest_NQR_line_MHz": 0.973}}}, "ground_state": {"method": "r²SCAN", "program": "dft", "energy_above_hull_meV_per_atom": 61, "magnetic_order": "none"}, "notes_on_the_results": {"notes": ["By Löwdin's projections, Cu's d orbitals hold 9.72 electrons, and dxy + dx²−y² − (dxz + dyz)/2 − dz² is +0.01, with z along the axis of Vzz. These counts move charge from anions to cations, so they compare only between sites with like neighbours, and to about 0.03 electron. A positive imbalance makes Vzz more positive, but uneven p orbitals, which aren't counted, often outweigh it.", "At Ba, Ga1, Ga2, Al1, Al2 and Al3, a coarser mesh of k-points may change the gradient by up to a quarter, or by 0.04 × 10²¹ V/m² where it is small."]}, "run_times": {"this_property": ["r²SCAN single point with electric field gradients (10 atoms, 1,690 k-points): 23 s on 16 vCPUs (AMD EPYC).", "r²SCAN single point with electric field gradients (10 atoms, 784 k-points): 31 s on 4 vCPUs (AMD EPYC).", "r²SCAN single point (10 atoms, 384 k-points): 31 s on 4 vCPUs (AMD EPYC).", "Together these used 10 vCPU-minutes."]}}